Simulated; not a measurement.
{"formula": "WNi3", "space_group": "I4/mmm", "property": "relaxed structure and formation energy", "method": {"name": "r²SCAN", "program": "dft", "known_error": "On alloys and other crystals with few anions or none in our tests, it missed measured formation enthalpies by 0.05 eV per atom and volumes by 1.5% on average. Its competing phases and elements may have used any of our builds. Put on one zero, their energies agreed within 0.13 meV per atom in nine of ten, but about one magnetic run in fifty ended in another state."}, "notes": ["A learned potential took the relaxation's first steps, and DFT finished it. No distortion of lower symmetry was looked for, except any that an order of spins or orbitals brings, so the crystal may be unstable against one.", "The values with spin–orbit coupling rest on a further run, with no atom moved. All the others leave it out.", "The hull is built from a list of measured and predicted phases of these elements, in the same method. Most of those were relaxed by a learned potential and then loosely by DFT, which in a few left the potential's cell as it was.", "In our tests the cohesive energies of 22 transition metals missed by 0.4 eV per atom on average, and a compound carries its elements' errors in proportion.", "The states at the Fermi level are averaged over about 0.1 eV.", "A label such as Ni1 counts that element's sites, in the structure's order.", "The formation energy is relative to bcc W and ferromagnetic fcc Ni."], "values": {"formation_energy_eV_per_atom": -0.04, "energy_above_hull_meV_per_atom": 28, "cohesive_energy_eV_per_atom": 5.52, "band_gap_eV": 0.0, "states_at_fermi_level_per_eV_per_atom": 0.68, "unenhanced_sommerfeld_coefficient_mJ_per_K2_per_mol_of_atoms": 1.6, "density_g_per_cm3": 12.9, "volume_Å3_per_atom": 11.59, "magnetic_order": "none", "formation_energy_with_spin_orbit_eV_per_atom": -0.035, "band_gap_with_spin_orbit_eV": 0.0, "states_at_fermi_level_with_spin_orbit_per_eV_per_atom": 0.65, "dimensions_of_bonding": 3, "is_polar": false, "nearest_neighbours_Å": {"Ni–Ni": 2.51, "W–Ni": 2.51}, "neighbours": {"W": "12 Ni (4 at 2.51 and 8 at 2.56 Å) [cuboctahedron]", "Ni1": "4 W at 2.51 Å and 8 Ni at 2.56 Å [cuboctahedron]", "Ni2": "8 Ni (4 at 2.51 and 4 at 2.56 Å) and 4 W at 2.56 Å [cuboctahedron]"}, "shortest_distances_of_other_pairs_Å": {"W–W": 3.55}, "lowest_mixture_of_other_formulas": [{"formula": "WNi4", "space_group": "I4/m", "share_of_atoms": 0.938, "formation_energy_eV_per_atom": -0.061, "structure_is_from": "the Materials Project"}, {"formula": "W", "share_of_atoms": 0.062}], "energy_above_that_mixture_meV_per_atom": 18}, "structure": {"cell": {"a": 3.549, "c": 7.358}, "sites": [["W", "2a", 0, 0, 0], ["Ni", "2b", 0, 0, 0.5], ["Ni", "4d", 0, 0.5, 0.25]], "relaxed_in": "r²SCAN", "before_relaxation": {"source": "a calculated one from the Alexandria database", "space_group": "I4/mmm", "cell": {"a": 3.585, "c": 7.456}, "sites": [["W", "2a", 0, 0, 0], ["Ni", "2b", 0, 0, 0.5], ["Ni", "4d", 0, 0.5, 0.25]]}}, "notes_on_the_results": {"notes": ["The crystal lies 28 meV per atom above another structure of this formula, one built by analogy with a form of MoNi₃, in space group Pmmn. That structure has a formation energy of −0.068 eV per atom and 11.6 Å³ per atom, and is listed with 8 atoms in its primitive cell. On its own mesh of k-points, that structure's gap is zero in r²SCAN.", "The relaxed crystal is itself among the listed phases, one built by analogy.", "No lower state came from starting with parallel or opposed spins."]}, "run_times": {"relaxation_and_ground_state": ["The learned potential PET-OMat, first guess at the structure, which DFT may not use (4 atoms): 9 s on 4 vCPUs (Intel Xeon).", "r²SCAN single point, 9 runs: from 4 s (4 atoms, 864 k-points, light settings) to 14 s (4 atoms, 800 k-points, spin-polarised, light settings) on 4 vCPUs, summing to 81 s.", "r²SCAN single point (8 atoms, 500 k-points, spin-polarised, light settings): 5 s on 16 vCPUs (AMD EPYC).", "r²SCAN relaxation (4 atoms, 864 k-points, 5 steps): 13 s on 4 vCPUs (Intel Xeon).", "r²SCAN relaxation (4 atoms, 4,800 k-points, 5 steps): 12 s on 16 vCPUs (Intel Xeon).", "r²SCAN single point with band energies (4 atoms, 972 k-points, bands at 392 k-points): 7 s on 4 vCPUs (AMD EPYC).", "r²SCAN single point with density of states (4 atoms, 3,456 k-points): 20 s on 4 vCPUs (Intel Xeon).", "r²SCAN+SOC single point with density of states (4 atoms, 3,456 k-points): 10 s on 16 vCPUs (AMD EPYC).", "Together these used 16 vCPU-minutes."]}}